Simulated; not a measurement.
{"formula": "Ba(OH)2·3H2O", "space_group": "Pnma", "property": "Seebeck coefficient against doping and temperature", "of": {"carriers": "holes"}, "method": {"name": "Boltzmann equation at a constant relaxation time, on r²SCAN's bands with spin–orbit coupling and without rVV10", "program": "The DFT code and BoltzTraP2 26.3.1", "known_error": "In our only tests with gaps over 1 eV in r²SCAN, on three oxides and TiCoSb, whose gaps reach 2.2 eV, it fell short of all 14 measured coefficients, typically by a third. Our checks add no k-points between the lines that a note describes, so a value can occasionally be off by several times what they show, above all where many bands cross near an edge, as in a supercell."}, "notes": ["Each mass is that of one parabolic band with as many holes and the same conductivity or Seebeck coefficient.", "The values without an axis are for grains of all orientations side by side.", "While one sign of carrier conducts, the coefficient depends on how the relaxation time changes with energy, and not on its length. The second set of values has scattering in proportion to the density of states, which in doped crystals missed measurements by more, nearly always falling short, and sometimes had the wrong sign.", "Doping only moves the Fermi level in the static crystal's bands, which is crude at 10²¹ per cm³. Phonon drag and polarons are left out, and whether the crystal can be so doped or so heated isn't calculated.", "The remaining notes are on the crystal's structure and ground state.", "The gap in r²SCAN+rVV10 is typically 20 to 30% too narrow, by our tests."], "caution": "Some of these results are doubtful; see the notes after them.", "values": {"net_doping_per_cm3": [1e+18, 1e+19, 1e+20, 1e+21], "seebeck_coefficient_microvolt_per_K": {"300 K": [767, 569, 371, 182], "600 K": [830, 631, 433, 235], "900 K": [864, 666, 467, 269]}, "seebeck_coefficient_with_scattering_by_density_of_states_microvolt_per_K": {"300 K": [708, 509, 312, 124], "600 K": [790, 592, 394, 198], "900 K": [836, 637, 439, 242]}, "seebeck_coefficient_by_axis_microvolt_per_K": {"a": {"300 K": [747, 549, 351, 163], "600 K": [831, 633, 435, 240], "900 K": [872, 674, 475, 278]}, "b": {"300 K": [746, 548, 351, 166], "600 K": [null, null, null, null], "900 K": [null, null, null, null]}, "c": {"300 K": [794, 595, 397, 201], "600 K": [835, 636, 438, 238], "900 K": [863, 664, 466, 267]}}, "conductivity_over_relaxation_time_1e18_per_ohm_m_s": {"300 K": [0.0028, 0.028, 0.27, 2.5], "600 K": [0.0017, 0.017, 0.17, 1.6], "900 K": [0.0012, 0.012, 0.12, 1.1]}, "conductivity_over_relaxation_time_by_axis_1e18_per_ohm_m_s": {"a": {"300 K": [0.0017, 0.017, 0.17, 1.4], "600 K": [0.00099, 0.0099, 0.098, 0.91], "900 K": [0.00071, 0.0071, 0.071, 0.68]}, "b": {"300 K": [0.003, 0.03, 0.29, 2.5], "600 K": [null, null, null, null], "900 K": [null, null, null, null]}, "c": {"300 K": [0.0036, 0.036, 0.36, 3.5], "600 K": [0.0025, 0.025, 0.25, 2.4], "900 K": [0.0018, 0.018, 0.17, 1.7]}}, "fermi_level_below_the_valence_band_top_eV": {"300 K": [-0.17, -0.11, -0.05, 0.02], "600 K": [-0.41, -0.29, -0.17, -0.04], "900 K": [-0.66, -0.48, -0.3, -0.12]}, "conductivity_mass_in_electron_masses": {"300 K": [10, 10, 10, 11], "600 K": [17, 17, 17, 18], "900 K": [24, 24, 24, 25]}, "seebeck_mass_in_electron_masses": {"300 K": [8.3, 8.3, 8.3, 8.2], "600 K": [6.8, 6.8, 6.7, 6.5], "900 K": [5.9, 5.9, 5.9, 5.7]}, "highest_power_factor_over_relaxation_time_1e10_W_per_m_K2_s": {"300 K": 8.2, "600 K": 8.7, "900 K": 8.2}, "doping_at_that_power_factor_per_cm3": {"300 K": 1e+21, "600 K": 1e+21, "900 K": 1e+21}, "seebeck_coefficient_at_that_power_factor_microvolt_per_K": {"300 K": 182, "600 K": 235, "900 K": 269}, "gap_of_these_bands_eV": 5.58}, "structure": {"cell": {"a": 7.527, "b": 11.192, "c": 5.876}, "sites": [["Ba", "4c", 0.0337, 0.25, 0.078], ["O", "4c", 0.3946, 0.25, 0.9733], ["O", "8d", 0.0586, 0.0784, 0.7561], ["O", "8d", 0.2273, 0.0971, 0.3673], ["H", "8d", 0.0391, 0.5225, 0.2592], ["H", "8d", 0.0482, 0.6801, 0.396], ["H", "8d", 0.1686, 0.0839, 0.5196], ["H", "8d", 0.1965, 0.525, 0.8348]], "relaxed_in": "r²SCAN+rVV10", "starting_structure": "a measured one from the Crystallography Open Database"}, "ground_state": {"method": "r²SCAN+rVV10", "program": "dft", "energy_above_hull_meV_per_atom": 0, "magnetic_order": "none"}, "notes_on_the_results": {"notes": ["The holes are so heavy that they may hop rather than move in bands, which the calculation assumes.", "The bands have a gap of 5.58 eV, against a gap of 5.58 eV without spin–orbit coupling. Without spin–orbit coupling the ground state has a narrower gap, of 5.48 eV, but these bands' own was kept.", "Within 0.3 eV of their top, the valence bands have maxima at Γ (one valley), at the zone-boundary point k = (0, 0.5, 0) (one valley, 0.05 eV lower), at the zone-boundary point k = (0.5, 0, 0) (one valley, 0.06 eV lower), at the zone-boundary point k = (0, 0.5, 0) (one valley, shared by 2 bands, 0.06 eV lower) and further off at other points. Here k is in the reciprocal axes of the conventional cell. Valleys with a barrier of under 15 meV between them count as one. Where two bands cross, the interpolation can make the crossing look like a valley.", "The sums count the calculated bands' states within 1.2 eV of the band edges, with BoltzTraP2's limit on the Fermi function's argument (fd._FD_XMAX) set to 60. For the second set, our script finds the mean squared velocity at each energy in bins of 0.005 meV, on up to eight randomly shifted k-meshes.", "BoltzTraP2 interpolated the bands from 351 k-points that symmetry leaves distinct, and misses further points near the edges by about 1 meV. The crystal's lattice planes lie up to 11.2 Å apart, so each k-point near a band edge was put on a line of 16 across the zone, at right angles to those planes. As a check, the sums were repeated with lines of half as many, and with a Fourier series that is smoother from one line to the next, each time with other random shifts. That changes the given tables of Seebeck coefficients and conductivities by 5% or less, with a coefficient's size taken as at least 86 μV/K and at most 500. Any that it changes by over 5%, or doesn't give, is null, as is an axis's coefficient wherever its conductivity is. So is any mass or power factor that rests on one, or itself changes by over 10%, or whose best doping isn't settled.", "The highest power factor is sought among the dopings of 10¹⁷ to 10²¹ per cm³ that give the coefficient the carriers' own sign, and leave the Fermi level within 0.5 eV of the gap. At 300, 600 and 900 K it is still rising at one of those limits."]}, "run_times": {"this_property": ["r²SCAN single point (56 atoms, 16 k-points): 19 s on 4 vCPUs (AMD EPYC).", "r²SCAN single point (56 atoms, 80 k-points): 10 s on 16 vCPUs (AMD EPYC).", "r²SCAN single point with band energies, 2 runs (56 atoms, 16 k-points): 8 s (bands at 4 k-points) and 24 s (bands at 58 k-points) on 16 vCPUs (AMD EPYC).", "r²SCAN+SOC single point with band energies, 3 runs (56 atoms, 16 k-points): from 71 s (bands at 25 k-points) to 86 s (bands at 51 k-points) on 16 vCPUs (Intel Xeon), summing to 4.0 min.", "r²SCAN+SOC single point with band energies, 2 runs (56 atoms, 16 k-points): 4.9 min (bands at 140 k-points) and 5.7 min (bands at 141 k-points) on 16 vCPUs (Intel Xeon).", "BoltzTraP2, band interpolation and Boltzmann transport, 3 runs (56 atoms, 22 bands): from 30 s (189 irreducible k-points) to 34 s (351 irreducible k-points) on 4 vCPUs (AMD EPYC), summing to 96 s.", "BoltzTraP2, band interpolation and search for valleys (56 atoms, 22 bands, 76 irreducible k-points): 2 s on 4 vCPUs (Intel Xeon).", "Together these used 4.2 vCPU-hours."]}}